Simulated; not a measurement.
{"title": "Br₂ breaking the Ge–Ge dimer bond of (*Ge)₂(*GeH)GeBr, on Ge(100)-(2×1), with one H on each dimer atom", "sort": "cleavage of a dimer bond", "process": "chemical etching, by neutral molecules or atoms in a vacuum, with no ions, light or solvent", "equation": "(*Ge)₂(*GeH)GeBr + Br₂(g) → (*Ge)₂GeBr₂ + *GeHBr", "notation": "A star marks an atom that is bound to the rest of the solid, a dot a dangling bond, and (g) one molecule or atom in the gas.", "surface": "Ge(100)-(2×1), with one H on each dimer atom. On the reacting Ge atom, Br took the place of H.", "molecules": ["Br₂, bromine"], "series": [{"series": "A molecule breaks one of a surface atom's bonds (the proton's relay: none; the surface: Ge(100)-(2×1), with one H on each dimer atom; the site: 1; the bond: to *GeH (a dimer bond); the atom's end groups: Br; the atom's bonds to the solid: 3)", "what_changes": "the etchant", "here": "Br₂"}, {"series": "A molecule breaks one of a surface atom's bonds (the etchant: Br₂; the proton's relay: none; the surface: Ge(100)-(2×1), with one H on each dimer atom; the site: 1; the atom's end groups: Br; the atom's bonds to the solid: 3; the kind of bond: one to the solid)", "what_changes": "the bond", "here": "to *GeH (a dimer bond)"}, {"series": "A molecule breaks one of a surface atom's bonds (the etchant: Br₂; the proton's relay: none; the surface: Ge(100)-(2×1), with one H on each dimer atom; the site: 1; the bond: to *GeH (a dimer bond); the atom's bonds to the solid: 3)", "what_changes": "the atom's end groups", "here": "Br"}, {"series": "A molecule breaks one of a surface atom's bonds (the etchant: Br₂; the proton's relay: none; the atom's end groups: Br; the atom's bonds to the solid: 3; the kind of bond: one to the solid)", "what_changes": "the surface and its site, and where an atom has unlike bonds the one that breaks", "here": "Ge(100)-(2×1), with one H on each dimer atom; site 1; (*Ge)₂(*GeH)GeBr; bond to *GeH (a dimer bond)"}, {"series": "A molecule breaks one of a surface atom's bonds (the etchant: Br₂; the proton's relay: none; the surface: Ge(100)-(2×1), with one H on each dimer atom; the site: 1; the atom's end groups at first: Br; the kind of bond: one to the solid; the earlier steps' gas: HBr)", "what_changes": "the number of earlier steps on that atom, and where an atom has unlike bonds the one that breaks", "here": "0, (*Ge)₂(*GeH)GeBr, bond to *GeH (a dimer bond)"}, {"series": "A molecule breaks one of a surface atom's bonds (the etchant: X₂; the proton's relay: none; the surface: Ge(100)-(2×1), with one H on each dimer atom; the site: 1; the bond: to *GeH (a dimer bond); the atom's end groups: X; the atom's bonds to the solid: 3)", "what_changes": "the halogen X", "here": "Br"}], "method": {"slab": "The slab was cut from the bulk crystal, with 7 atomic layers and an H-capped back. The lowest 2 layers and their H are held. For this record DFT relaxed all but the 32 held atoms of the slab's 80 (Ge₅₆H₂₃Br), in a periodic cell of 11.31 by 11.31 Å at 90° (1.28 nm²) that is 27.5 Å high. The cell's sides and the held atoms' places were set beforehand, with our DFT code, another plane-wave PAW code.", "dft": "Plane-wave PAW DFT in VASP 6.6.1, with a cutoff of 500 eV, a 2×2 mesh of k-points shifted from Γ by 0.5 and 0.5 of a step, Gaussian smearing of 0.01 eV and a dipole correction. Each gas is one molecule in a box, at the same cutoff. The PAW datasets are VASP's Br_GW, Ge_GW, Ge_d and H_GW, whose projectors are applied in real space on slabs. Of an element's two, the one with the d shell as valence is for its atoms in the bonds that the search named, those that leave, those bound to N, O or F before the step, and a gas's. Structures were converged on r²SCAN+rVV10's own forces, to 0.045 eV/Å unless a doubt says otherwise, by our optimiser, in which a learned potential only chooses the next point. Each energy is then a single point from a fresh start, with its total moment held at a whole number. Where a closed shell on a slab had orbitals that polarise easily, or a narrow gap, a start with opposed moments was tried too, and a triplet if that won, if the gap was narrow or, in r²SCAN+rVV10, if one atom had filled and empty levels close together. A molecule with a small gap was tried at other total moments. Other methods began from r²SCAN+rVV10's moments, and on a slab kept an open shell's total. The lowest state is given, and that search can miss a lower one. The values in HSE06-D3(BJ), rev-vdW-DF2 and RPBE are such single points on r²SCAN+rVV10's structures, and not those methods' own minima or saddles. RPBE has no dispersion term, so can put a state that dispersion binds, as it does a large adsorbed molecule, far too high. Short launches in RPBE start each run, seed its spins, and print the charges of r²SCAN+rVV10's orbitals, which they then hold still. Their energies and forces, of which VASP can warn, aren't used. HSE06's exact exchange is on VASP's coarser grid (PRECFOCK = Fast), which by an estimate puts about 1% of such cases off by 0.02 to 0.05 eV, or over 10% of a small value.", "search": "Paths were searched with the potential PET-MAD (PET-MAD-S 1.6, learned from r²SCAN without spin), with D3(BJ) added. From 1 choice of reacting atoms it relaxed 100 poses with the bonds half made, tried to climb from 7 of them to saddles, and drove the bonds from 10 other starts, and found 7 paths, repeats included. 2 of the lowest paths were then tried in DFT. A path, or another reaction altogether, may exist. Beside those counts, a second search from 24 new starts, with another learned potential, offered DFT one further path. Paths that begin after some other reaction were refused. Products with no other broken bond were also sought from every side of the bond. In a further try DFT started again from 1 saddle of earlier searches, with the product at any like bond now counting. Of 1 start, none gave the step's new bonds with no other change, and 1 took the etchant to another atom or bond.", "zero_point_terms": "They are harmonic, from the vibrations of 10 atoms at and around the reacting bonds, with all the others held. DFT's are from central differences of 0.03 Å, which soften the turning of an X–H, so that a free H₂'s or HF's reads up to about 200i cm⁻¹. "}, "known_errors": ["Where 17 saddles from the same search were set against experiments, mostly for small molecules on silicon and metals, r²SCAN+rVV10's energy from the gas was off by 0.38 eV on average (70% of their mean size), and too low in 16. Against seven measured activation energies of eliminations from silanes, halodisilanes and germanes in the gas, r²SCAN+rVV10 with zero-point terms was off by 0.18 eV on average (8%), and missed our mark on the changes between like reactions (0.28 eV off, or about 100% of their mean size). On those molecules ωB97M-V (7%) and CCSD(T) (5%) met our marks. The highest step of one atom's removal didn't predict the measured activation energies of eight whole etches of Si and SiO₂, and missed our mark. Three of those, all by halogens or their atoms, had a stage for which no path to a stable product was found, and the other five were off by 0.8 eV on average (about 80%). These checks, and any counts of repeated searches, are from calculations in our DFT code, another code. The quickest 26 of 28 steps that were searched afresh in both codes had the same sort of outcome, though in one a search found only a part of the path. Their r²SCAN+rVV10 barriers and other energies differed by a mean 0.018 eV (under 2%), and by at most 0.05 eV but for two reaction energies (0.13 and 0.28 eV), whose searches probably found different products. The other 2 weren't compared.", "In a random 44 steps with a whole barrier, a harder search from another seed moved that by a mean 0.04 eV (3%), and lowered no highest saddle by over 0.05 eV, but in two it found only a barrier 0.3 or 0.5 eV (5 or 48%) higher. Of eight with a partial or stray path, it lowered one by 1.05 eV (75% of those barriers' mean). Of 11 with no barrier, it gave a saddle in one. ", "Energies are electronic ones, extrapolated to no smearing, with no zero-point, thermal or entropy terms and no spin–orbit coupling. They hold for this slab and coverage, and the slab's size wasn't varied for this case."], "doubts": ["In this step both of the molecule's halves form new bonds. A step in which one atom is taken and the rest escapes as a radical wasn't searched, and may be easier."], "reacting_bonds": {"mechanism_searched": "The reacting Ge atom gains Br, and the Ge atom from which it parts gains Br.", "where_the_product's_search_began": "directly", "bonds_to_form": ["Ge49–Br81", "Ge52–Br82"], "bonds_to_break": ["Br81–Br82", "Ge49–Ge52"]}, "outcome": "No path for this step was found, so the barrier is unknown. The search ended thus: “The etchant had already reacted where the path began.” The product is the lowest that a separate search with the potential found, relaxed by DFT. But a freer search for the etchant's first reaction there, which has a record of its own, did find a path on which this bond parts.", "values": [{"quantity": "barrier", "definition": "No path was found.", "eV": null}, {"quantity": "adsorption energy", "definition": "The energy of the adsorbed complex less that of the reactants apart. It's negative where the gas binds, before it reacts. Only places near the reacting sites were searched.", "eV": {"r²SCAN+rVV10": -0.43, "HSE06-D3(BJ)": -0.49, "rev-vdW-DF2": -0.5, "RPBE": 0.03}, "agreement": "The slab's 3 methods with dispersion agree on the sign, and span 0.07 eV, or 16% of r²SCAN+rVV10's value.", "zero_point_term_to_add_eV": {"r²SCAN+rVV10": 0.01}}, {"quantity": "reaction energy", "definition": "The energy of the surface after the step less that of the reactants apart. It's negative where the step releases energy.", "eV": {"r²SCAN+rVV10": -2.25, "HSE06-D3(BJ)": -2.36, "rev-vdW-DF2": -2.09, "RPBE": -1.1}, "agreement": "The slab's 3 methods with dispersion agree on the sign, and span 0.27 eV, or 12% of r²SCAN+rVV10's value. RPBE, without dispersion, has the same sign as r²SCAN+rVV10.", "zero_point_term_to_add_eV": {"r²SCAN+rVV10": 0.03}}], "states": {"about": "All of these are r²SCAN+rVV10's, unless a key names another method. An atom's number is its place in the cell, and a bonded neighbour is any atom within about 1.3 times the sum of the covalent radii, which at a saddle can be a mere contact. Energies count from the surface before the step, with any arriving gas far away. Stiff vibrations are the harmonic ones above 1300 cm⁻¹, of the atoms around the reacting bonds alone. A slab's gap and edges are those of the whole thin slab at its k-points, surface states and underside included, so they aren't the material's own. Those points omit Γ, so they can overstate even the slab's gap, and serve only to compare states. Where a molecule has no bound empty level, its LUMO is a state of its box. The dipole is the whole cell's, and is positive where its positive end is on top. Bader's charges are left out where their basins were doubtful, and on a slab with covalent bonds between like atoms, where their signs can mislead. Hirshfeld's are on another scale, and are usually several times smaller. ", "in_order": [{"state": "the surface before the step", "is": "a minimum", "lengths_Å": {"Ge49–Ge52": 2.51}, "stiff_vibrations_per_cm": [2065], "bonded_neighbours_Å": {"Ge49": "Br80 2.35, Ge41 2.45, Ge42 2.45, Ge52 2.51", "Ge52": "H75 1.54, Ge45 2.45, Ge44 2.45, Ge49 2.51"}, "hirshfeld_charges_e": {"Ge49": 0.08, "Ge52": 0.06}, "gap_eV": {"r²SCAN+rVV10": 1.39, "HSE06-D3(BJ)": 1.75}, "band_edges_from_the_vacuum_eV": {"r²SCAN+rVV10": {"highest_filled": -5.21, "lowest_empty": -3.82}, "HSE06-D3(BJ)": {"highest_filled": -5.41, "lowest_empty": -3.66}}, "dipole_e_Å": -0.23}, {"state": "the arriving gas", "is": "a molecule of Br₂", "lengths_Å": {"Br81–Br82": 2.29}, "bonded_neighbours_Å": {"Br81": "Br82 2.29", "Br82": "Br81 2.29"}, "hirshfeld_charges_e": {"Br81": 0.0, "Br82": 0.0}, "homo_lumo_gap_eV": {"r²SCAN+rVV10": 2.64, "HSE06-D3(BJ)": 3.7}}, {"state": "the adsorbed complex", "is": "a minimum off the path, the lowest that was found with the gas whole, which may lie at another site", "energy_eV": -0.43, "lengths_Å": {"Br81–Br82": 2.38, "Br82–H78": 2.01, "Br82–Ge55": 3.27}, "stiff_vibrations_per_cm": [2101], "bonded_neighbours_Å": {"Ge55": "H78 1.60, Ge48 2.44, Ge47 2.45, Ge54 2.51", "H78": "Ge55 1.60", "Br81": "Br82 2.38", "Br82": "Br81 2.38"}, "hirshfeld_charges_e": {"Ge55": 0.06, "H78": -0.06, "Br81": -0.06, "Br82": 0.03}, "gap_eV": {"r²SCAN+rVV10": 0.99, "HSE06-D3(BJ)": 1.46}, "dipole_e_Å": -0.48}, {"state": "the surface after the step", "is": "a minimum", "energy_eV": -2.25, "lengths_Å": {"Ge49–Br81": 2.33, "Ge52–Br82": 2.34, "Br81–Br82": 3.34, "Ge49–Ge52": 4.61}, "stiff_vibrations_per_cm": [2000], "bonded_neighbours_Å": {"Ge49": "Br81 2.33, Br80 2.33, Ge42 2.44, Ge41 2.44", "Ge52": "H75 1.55, Br82 2.34, Ge44 2.45, Ge45 2.45", "Br81": "Ge49 2.33", "Br82": "Ge52 2.34"}, "hirshfeld_charges_e": {"Ge49": 0.15, "Ge52": 0.12, "Br81": -0.08, "Br82": -0.12}, "gap_eV": {"r²SCAN+rVV10": 1.48, "HSE06-D3(BJ)": 1.84}, "band_edges_from_the_vacuum_eV": {"r²SCAN+rVV10": {"highest_filled": -5.44, "lowest_empty": -3.96}, "HSE06-D3(BJ)": {"highest_filled": -5.63, "lowest_empty": -3.79}}, "dipole_e_Å": -0.41}]}, "structures": {"about": "Positions in Å of the reacting groups and the atoms that hold them, with the vacuum along +z. The minima and saddles are r²SCAN+rVV10's. The slab is periodic in its plane, so two bonded atoms may be printed a cell apart.", "the surface before the step": "Ge41 4.30 4.15 14.01; Ge42 7.16 7.01 14.01; Ge44 6.99 1.49 14.02; Ge45 9.82 4.32 14.02; Ge49 6.20 5.12 15.22; Ge52 7.97 3.34 15.29; H75 8.31 3.00 16.75; Br80 5.60 5.71 17.41", "the surface after the step": "Ge41 4.23 4.15 14.00; Ge42 7.16 7.09 14.00; Ge44 6.99 1.41 14.06; Ge45 9.90 4.33 14.06; Ge49 5.68 5.63 15.29; Ge52 8.94 2.38 15.18; H75 9.99 1.32 14.74; Br80 4.39 6.91 16.74; Br81 6.93 4.41 16.82; Br82 9.23 2.08 17.49"}, "run_times": ["r²SCAN+rVV10 relaxation in VASP, with the learned potential PET-MAD choosing the steps (80 atoms): 807 s on 16 vCPUs (AMD EPYC).", "r²SCAN+rVV10 single point in VASP, after a rough start in RPBE, 14 runs (80 to 82 atoms): 297 to 4,534 s each on 32 vCPUs (AMD EPYC, Intel Xeon).", "search for the step's paths with the learned potential PET-MAD and D3(BJ), 2 runs (82 atoms): 1,601 to 1,943 s each on 16 vCPUs (AMD EPYC, Intel Xeon).", "starts for a second search with the learned potential PET-MAD and D3(BJ), 2 runs (82 atoms): 149 to 303 s each on 8 vCPUs (AMD EPYC, Intel Xeon).", "searches for saddles and their ends with a learned potential, and not DFT, 2 runs (82 atoms): 57 to 154 s each on one shared H100.", "single points on a second search's paths with the learned potential PET-MAD and D3(BJ), 2 runs (82 atoms): 25 s each on 4 vCPUs (Intel Xeon).", "r²SCAN+rVV10 relaxation in VASP, with the learned potential PET-MAD choosing the steps, 10 runs (80 to 82 atoms): 299 to 2,156 s each on 32 vCPUs (AMD EPYC, Intel Xeon).", "r²SCAN+rVV10 relaxation of a molecule in VASP, with the learned potential PET-MAD choosing the steps (2 atoms): 223 s on 8 vCPUs (AMD EPYC).", "r²SCAN+rVV10 single point of a molecule in VASP, after a rough start in RPBE (2 atoms): 199 s on 8 vCPUs (AMD EPYC).", "r²SCAN+rVV10 search for saddles and their ends in VASP, with the learned potential PET-MAD choosing the steps, 2 runs (82 atoms): 9,163 to 34,098 s each on 32 vCPUs (AMD EPYC, Intel Xeon).", "search for the lowest product with the learned potential PET-MAD and D3(BJ) (82 atoms): 121 s on 16 vCPUs (Intel Xeon).", "rev-vdW-DF2 single point of a molecule in VASP, after a rough start in RPBE (2 atoms): 129 s on 8 vCPUs (Intel Xeon).", "RPBE single point of a molecule in VASP, after a rough start in RPBE (2 atoms): 41 s on 8 vCPUs (AMD EPYC).", "HSE06-D3(BJ) single point of a molecule in VASP, after a rough start in RPBE (2 atoms): 54 s on 8 vCPUs (Intel Xeon).", "rev-vdW-DF2 single point in VASP, after a rough start in RPBE, 6 runs (80 to 82 atoms): 223 to 1,044 s each on 16 vCPUs (AMD EPYC, Intel Xeon).", "RPBE single point in VASP, after a rough start in RPBE, 6 runs (80 to 82 atoms): 155 to 594 s each on 16 vCPUs (AMD EPYC, Intel Xeon).", "HSE06-D3(BJ) single point in VASP, after a rough start in RPBE, 6 runs (80 to 82 atoms): 572 to 3,495 s each on 32 vCPUs (AMD EPYC, Intel Xeon).", "r²SCAN+rVV10 force constants by finite differences in VASP, 7 runs (80 to 82 atoms): 2,977 to 8,198 s each on 32 vCPUs (AMD EPYC, Intel Xeon).", "r²SCAN+rVV10 force constants by finite differences in VASP (2 atoms): 281 s on 8 vCPUs (AMD EPYC).", "search for open lines to the bond with the learned potential PET-MAD and D3(BJ) (82 atoms): 292 s on 16 vCPUs (Intel Xeon).", "r²SCAN+rVV10 search for a direct attack in VASP, with the learned potential PET-MAD choosing the steps (82 atoms): 3,355 s on 32 vCPUs (Intel Xeon).", "search for an intact product with the learned potential PET-MAD and D3(BJ) (82 atoms): 177 s on 16 vCPUs (Intel Xeon)."]}